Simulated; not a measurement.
{"formula": "CuAu", "space_group": "P4/mmm", "property": "a calculation that gave no result", "of": {"calculation": "the vibrations' shifts with pressure"}, "method": {"name": "the vibrations' shifts with pressure, for the crystal as relaxed in r²SCAN", "program": "dft"}, "caution": "Some of these results are doubtful; see the notes after them.", "structure": {"cell": {"a": 2.864, "c": 3.543}, "sites": [["Cu", "1a", 0, 0, 0], ["Au", "1d", 0.5, 0.5, 0.5]], "relaxed_in": "r²SCAN", "starting_structure": "a measured one from the Crystallography Open Database"}, "ground_state": {"method": "r²SCAN", "program": "dft", "energy_above_hull_meV_per_atom": 0, "magnetic_order": "none"}, "notes_on_the_results": {"notes": ["No shifts with pressure are given, since the cell's shape doesn't follow smoothly."]}, "run_times": {"this_calculation": ["r²SCAN relaxation in a fixed cell, 7 runs (2 atoms, 7,220 k-points, 1 step): 9 to 12 s each on 4 vCPUs (AMD EPYC), summing to 74 s."]}}